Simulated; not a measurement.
{"material": "RhSi on CdSe(000-1)", "family": "semiconductors under one contact", "design": {"semiconductor": "CdSe", "face": "(000-1)", "contact": "RhSi"}, "name": "RhSi on CdSe(000-1)", "semiconductor": "CdSe", "semiconductor_face": "(000-1)", "contact": "RhSi", "contact_structure": "FeSi type", "contact_space_group": "P2_13", "spin": "none, so any magnetic order is left out", "terminating_element": null, "segregated_element": null, "method": "Periodic cells of alternating semiconductor and contact, each with two interfaces and its own orientation of the contact, which takes the strain. The learned potential PET-MAD chose each cell's endings and arrangement. Our DFT code then relaxed all but the semiconductor's middle in r²SCAN (PAW, 480 eV). A barrier joins r²SCAN's Fermi level to the bulk's HSE06 band edges through the electrostatic potential in that middle, with spin–orbit coupling in the valence edge. It is the named face's, and the interface energy is the mean of that face's and the opposite one's. The interface energy is against the bulk semiconductor and the strained contact, whose strain energy is the learned potential's, at the chemical potentials given, which are in the middle of any range that is left free, and against the pure element for any added atoms. That with no reservoir has each cell at the potentials that favour it least, of those that the two crystals allow. A relaxation has settled once its forces are under 0.12 eV/Å and the next step promises under 0.03 eV, or once they are under 0.35 eV/Å and two steps have gained under 0.03 eV.", "check_against_measurements": {"summary": "The calculated electron barriers were compared with 84 published values, for cleanly laid metals and a few silicides on 16 semiconductors, and their difference between two semiconductors under one contact was 0.42 eV off (root mean square), or 0.38 eV without two partly finished cases. Diamond, SiC, GaN and ZnO were then set aside, as their barriers had been 0.6 to 1.2 eV off in separate checks of changing the contact, and on the other eleven it was 0.30 eV off, against 0.58 eV for predicting none, with barriers that were 0.16 eV too low on average, and nearly 0.4 eV on ZnS, ZnTe and CdTe. The difference between two contacts on one III–V crystal was worse than predicting none, and so was that between two nitrides or other such compounds on Si or Ge. On Ge, counting a later comparison, six of the seven contacts that were calculated under 0.35 eV measure 0.49 to 0.60. The ordered alloys, InAs, GaSb, AlSb, AlP, BP, BAs, BeTe, CdSe, the polar faces of CdS, compound contacts on any of these but Si and Ge, hole barriers, interface energies and the effect of changing the face are unchecked.", "properties": {"electron barrier": {"bar": "missed, with an error in a change of 0.42 eV, against a bar of 0.40 and 1.50 for predicting no change, once two partly finished cases are counted", "least_change_taken_as_resolved": "0.45 eV"}}, "failed": {"a barrier's change between two contacts on one III–V crystal": "an error in a change of 0.22 eV, against a bar of 0.40 and 0.17 for predicting no change", "a barrier's change between two nitrides or other such compounds on Si or Ge": "an error in a change of 0.36 eV, against a bar of 0.40 and 0.26 for predicting no change"}}, "notes": ["on this polar face the barrier is rough, as the potential's slope in the semiconductor's middle is followed in a straight line to the face", "every interface is clean and at 0 K; the search lets the outer 3 to 4 Å of each crystal mix, which for a reactive metal can take up most or all of the contact, as that may be only 11 Å thick", "the search is short and can miss the lowest arrangement, and the barriers have no image lowering or band bending", "the k-mesh is shifted to leave out the zone's centre, so states at a band's very edge aren't sampled; a negative barrier means that the Fermi level lies in the band, and its size is rough", "VASP supplied the band edges' small steps from the k-mesh to the true extrema, and the spin–orbit shift", "the search could add or remove outer atoms, so the element that meets the contact needn't be the one that usually ends this face"], "caution": "Some of these results are doubtful; see the notes after them.", "electron_barrier_eV": -0.01, "hole_barrier_eV": 1.42, "hse06_band_gap_eV": 1.41, "interface_energy_J_per_m2": 1.39, "interface_energy_with_no_reservoir_J_per_m2": 1.67, "values_are": "means over the cells", "cells_without_a_result": 0, "barrier_standard_error_eV": 0.1, "barrier_standard_error_is": "from the 0.14 eV by which such a contact's cells usually scatter", "chemical_potentials_against_the_elements_eV": {"Cd": -0.76, "Se": -0.76, "Rh": -0.81, "Si": -0.81}, "cells": [{"contact_face": "(111)", "contact_strains_percent": [0.3, 0.3], "area_angstrom2": 114.5, "formula": "Cd57Rh65Se56Si60", "electron_barrier_eV": -0.07, "hole_barrier_eV": 1.48, "interface_energy_J_per_m2": 1.38, "rough_electron_barrier_at_the_opposite_face_eV": -0.13, "depth_of_the_deepest_atom_whose_bonding_differs_from_the_bulks_angstrom": 4.1, "k_mesh": [4, 4, 1], "largest_force_eV_per_angstrom": 0.069, "relaxation_settled": true, "thickest_mixed_layer_angstrom": 0.0, "contact_atoms": 125, "contact_atoms_over_3.6_angstrom_from_the_semiconductors": 90, "structure_from_the_learned_potential": {"lattice_angstrom": [[8.692, 7.528, 0.0], [-10.865, 3.764, 0.0], [-2.697, -2.026, 43.134]], "species": ["Rh", "Rh", "Rh", "Rh", "Rh", "Rh", "Rh", "Rh", "Rh", "Si", "Si", "Si", "Rh", "Rh", "Rh", "Si", "Si", "Si", "Si", "Si", "Si", "Si", "Si", "Si", "Rh", "Rh", "Rh", "Rh", "Rh", "Rh", "Rh", "Rh", "Rh", "Cd", "Cd", "Cd", "Cd", "Cd", "Cd", "Se", "Cd", "Cd", "Se", "Se", "Se", "Se", "Se", "Se", "Cd", "Cd", "Cd", "Cd", "Cd", "Cd", "Cd", "Se", "Se", "Se", "Se", "Se", "Se", "Se", "Cd", "Cd", "Cd", "Cd", "Cd", "Cd", "Cd", "Se", "Se", "Se", "Se", "Se", "Se", "Se", "Cd", "Cd", "Cd", "Cd", "Cd", "Cd", "Cd", "Se", "Se", "Se", "Se", "Se", "Se", "Se", "Cd", "Cd", "Cd", "Cd", "Cd", "Cd", "Cd", "Se", "Se", "Se", "Se", "Se", "Se", "Se", "Cd", "Cd", "Cd", "Cd", "Cd", "Cd", "Cd", "Se", "Se", "Se", "Se", "Se", "Se", "Se", "Cd", "Cd", "Cd", "Cd", "Cd", "Cd", "Cd", "Se", "Se", "Se", "Se", "Se", "Se", "Se", "Cd", "Cd", "Cd", "Cd", "Cd", "Cd", "Cd", "Se", "Se", "Se", "Se", "Se", "Se", "Se", "Rh", "Rh", "Rh", "Rh", "Rh", "Si", "Si", "Si", "Rh", "Rh", "Rh", "Si", "Si", "Si", "Si", "Si", "Si", "Si", "Si", "Si", "Rh", "Rh", "Rh", "Rh", "Rh", "Rh", "Rh", "Rh", "Rh", "Si", "Si", "Si", "Rh", "Rh", "Rh", "Si", "Si", "Si", "Si", "Si", "Si", "Si", "Si", "Si", "Rh", "Rh", "Rh", "Rh", "Rh", "Rh", "Rh", "Rh", "Rh", "Si", "Si", "Si", "Rh", "Rh", "Rh", "Si", "Si", "Si", "Si", "Si", "Si", "Si", "Si", "Si", "Rh", "Rh", "Rh", "Rh", "Rh", "Rh", "Rh", "Rh", "Rh", "Si", "Si", "Si", "Rh", "Rh", "Rh", "Si", "Si", "Si", "Si", "Si", "Si", "Si", "Si", "Si"], "cartesian_positions_angstrom": [[2.379, 6.526, -17.888], [-6.826, 6.328, -17.921], [-10.669, 4.016, -17.909], [6.661, 5.989, -17.947], [-0.29, 7.584, -17.927], [-6.402, 3.494, -17.896], [-4.128, 5.26, -17.877], [0.1, 4.736, -17.871], [-2.475, 1.332, -17.905], [-2.157, 3.777, -17.011], [4.351, 5.032, -16.946], [0.023, 10.049, -16.93], [1.444, 2.522, -16.65], [3.647, 8.81, -16.649], [-2.868, 7.524, -16.657], [-0.966, 6.256, -15.974], [-0.595, 1.503, -15.961], [-4.906, 3.562, -15.964], [1.642, 4.78, -15.919], [-4.92, 6.565, -15.925], [5.506, 7.512, -15.936], [1.62, 7.827, -15.856], [-7.549, 5.008, -15.891], [-2.706, 9.782, -15.902], [3.29, 6.313, -15.229], [3.792, 3.447, -15.256], [6.016, 5.326, -15.271], [-9.756, 3.791, -15.248], [-0.544, 8.472, -15.256], [-7.032, 2.821, -15.234], [-2.688, 2.225, -15.232], [-0.549, 4.087, -15.215], [-3.23, 5.01, -15.22], [-2.758, 7.475, -13.65], [3.635, 8.943, -13.642], [1.346, 2.437, -13.642], [0.924, 5.971, -13.477], [-5.623, 5.342, -13.486], [6.9, 7.508, -13.492], [-2.158, 3.767, -13.356], [4.382, 5.006, -12.987], [0.008, 10.041, -12.939], [-6.277, 3.262, -12.069], [-0.545, 7.589, -12.071], [0.331, 0.461, -12.074], [-4.63, 7.234, -11.853], [4.752, 7.398, -11.869], [2.111, 4.174, -11.862], [-6.47, 3.655, -9.397], [-0.122, 7.547, -9.404], [0.073, 0.105, -9.402], [-4.326, 7.584, -9.262], [2.209, 3.73, -9.271], [4.294, 7.522, -9.276], [-2.172, 3.77, -8.701], [-8.593, 4.994, -8.454], [4.347, 5.026, -8.391], [-4.404, 5.03, -8.427], [-2.194, 8.893, -8.452], [-2.153, 1.205, -8.431], [0.036, 5.071, -8.43], [2.097, 8.714, -8.455], [-8.692, 5.018, -5.757], [4.346, 5.018, -5.757], [-4.346, 5.018, -5.757], [-2.173, 8.782, -5.757], [-2.173, 1.255, -5.757], [0.0, 5.018, -5.757], [2.173, 8.782, -5.757], [-6.519, 3.764, -4.877], [-4.346, 7.528, -4.877], [-2.173, 3.764, -4.877], [0.0, 7.528, -4.877], [0.0, 0.0, -4.877], [2.173, 3.764, -4.877], [4.346, 7.528, -4.877], [-6.519, 3.764, -2.212], [-4.346, 7.528, -2.212], [-2.173, 3.764, -2.212], [0.0, 7.528, -2.212], [0.0, 0.0, -2.212], [2.173, 3.764, -2.212], [4.346, 7.528, -2.212], [-8.692, 5.018, -1.332], [4.346, 5.018, -1.332], [-4.346, 5.018, -1.332], [-2.173, 8.782, -1.332], [-2.173, 1.255, -1.332], [0.0, 5.018, -1.332], [2.173, 8.782, -1.332], [-8.692, 5.018, 1.332], [4.346, 5.018, 1.332], [-4.346, 5.018, 1.332], [-2.173, 8.782, 1.332], [-2.173, 1.255, 1.332], [0.0, 5.018, 1.332], [2.173, 8.782, 1.332], [-6.519, 3.764, 2.212], [-4.346, 7.528, 2.212], [-2.173, 3.764, 2.212], [0.0, 7.528, 2.212], [0.0, 0.0, 2.212], [2.173, 3.764, 2.212], [4.346, 7.528, 2.212], [-6.519, 3.764, 4.877], [-4.346, 7.528, 4.877], [-2.173, 3.764, 4.877], [0.0, 7.528, 4.877], [0.0, 0.0, 4.877], [2.173, 3.764, 4.877], [4.346, 7.528, 4.877], [-8.692, 5.018, 5.757], [4.346, 5.018, 5.757], [-4.346, 5.018, 5.757], [-2.173, 8.782, 5.757], [-2.173, 1.255, 5.757], [0.0, 5.018, 5.757], [2.173, 8.782, 5.757], [-8.727, 5.045, 8.381], [4.345, 4.981, 8.388], [-4.263, 5.022, 8.407], [-2.214, 8.816, 8.388], [-2.172, 1.278, 8.43], [-0.044, 4.961, 8.455], [2.188, 8.757, 8.374], [-6.52, 3.77, 9.149], [-0.017, 7.569, 9.205], [4.326, 7.496, 9.278], [-2.144, 11.287, 9.33], [2.198, 3.748, 9.331], [-4.348, 7.532, 9.34], [-2.208, 3.726, 9.45], [-6.526, 3.824, 11.702], [0.049, 7.74, 11.79], [4.127, 7.519, 11.896], [-1.839, 11.153, 11.968], [-4.347, 7.458, 11.982], [2.185, 3.668, 12.003], [-2.326, 3.721, 12.225], [0.001, 5.118, 12.203], [-2.096, 0.906, 12.481], [-4.531, 5.036, 12.964], [4.335, 5.062, 12.944], [-2.253, 8.734, 13.065], [2.248, 8.953, 13.107], [-8.617, 5.052, 13.139], [6.681, 6.671, 14.512], [0.089, 8.284, 14.538], [-6.482, 4.067, 14.57], [0.046, 5.221, 14.607], [-2.142, 2.004, 14.621], [4.712, 5.552, 15.262], [-1.878, 4.179, 15.366], [-8.398, 2.919, 15.396], [-2.719, 8.098, 15.66], [-4.988, 1.76, 15.713], [1.613, 2.939, 15.71], [-0.821, 6.731, 16.158], [5.609, 7.987, 16.138], [-0.468, 1.974, 16.224], [1.734, 5.241, 16.204], [-7.302, 5.477, 16.195], [1.677, 8.192, 16.218], [-4.8, 4.068, 16.219], [-2.648, 10.389, 16.261], [-4.691, 7.089, 16.332], [4.03, 3.952, 16.881], [3.426, 6.708, 16.878], [-3.072, 5.503, 16.935], [-9.614, 4.219, 16.982], [-2.649, 2.694, 17.206], [6.162, 5.795, 17.19], [-0.44, 8.968, 17.225], [-6.887, 3.272, 17.222], [-0.345, 4.495, 17.239], [1.606, 3.015, 18.007], [-4.867, 1.809, 18.023], [-2.649, 8.044, 18.007], [0.956, 6.766, 18.366], [-5.572, 5.551, 18.353], [-1.238, 0.499, 18.397], [2.879, 5.486, 18.918], [-3.654, 4.197, 18.955], [-1.472, 10.462, 18.99], [-1.071, 2.827, 19.019], [1.116, 9.105, 19.029], [-5.41, 7.874, 18.952], [-7.668, 4.526, 19.04], [5.382, 7.019, 19.063], [-1.133, 5.76, 19.062], [3.304, 3.303, 19.706], [-3.205, 1.978, 19.879], [-1.026, 8.219, 19.884], [1.076, 1.462, 19.783], [3.243, 7.749, 19.728], [-3.273, 6.466, 19.74], [0.643, 4.313, 19.878], [-5.862, 3.088, 19.872], [-3.681, 9.316, 19.84], [0.932, 6.77, 20.752], [-5.579, 5.509, 20.734], [-1.237, 0.501, 20.765], [-8.482, 3.005, 21.056], [4.568, 5.532, 21.04], [-1.959, 4.276, 21.086], [2.15, 9.241, 21.749], [-4.37, 7.985, 21.729], [-0.023, 2.966, 21.769], [-1.796, 6.607, 21.729], [-8.333, 5.337, 21.73], [4.731, 7.867, 21.711], [2.454, 4.504, 21.693], [-4.063, 3.255, 21.75], [-1.889, 9.501, 21.753], [2.593, 7.014, 22.494], [-3.951, 5.781, 22.497], [0.408, 0.735, 22.512], [0.323, 5.246, 22.557], [-6.224, 3.998, 22.562], [6.832, 6.494, 22.536], [-0.065, 8.093, 22.559], [-6.636, 6.825, 22.465], [-2.238, 1.826, 22.567], [-8.481, 3.008, 23.47], [4.558, 5.517, 23.45], [-1.941, 4.257, 23.48], [1.659, 3.007, 23.758], [-4.856, 1.761, 23.711], [-2.678, 8.027, 23.758], [-7.262, 5.465, 24.451], [5.774, 7.975, 24.467], [-0.733, 6.723, 24.485], [-2.539, 10.355, 24.481], [1.818, 5.334, 24.472], [-4.704, 4.087, 24.471], [1.733, 8.252, 24.454], [-4.771, 6.989, 24.468], [-0.44, 1.978, 24.474]]}, "structure_relaxed_in_r2scan": {"lattice_angstrom": [[8.692, 7.528, 0.0], [-10.865, 3.764, 0.0], [-2.688, -1.992, 43.158]], "species": ["Rh", "Rh", "Rh", "Rh", "Rh", "Rh", "Rh", "Rh", "Rh", "Si", "Si", "Si", "Rh", "Rh", "Rh", "Si", "Si", "Si", "Si", "Si", "Si", "Si", "Si", "Si", "Rh", "Rh", "Rh", "Rh", "Rh", "Rh", "Rh", "Rh", "Rh", "Cd", "Cd", "Cd", "Cd", "Cd", "Cd", "Se", "Cd", "Cd", "Se", "Se", "Se", "Se", "Se", "Se", "Cd", "Cd", "Cd", "Cd", "Cd", "Cd", "Cd", "Se", "Se", "Se", "Se", "Se", "Se", "Se", "Cd", "Cd", "Cd", "Cd", "Cd", "Cd", "Cd", "Se", "Se", "Se", "Se", "Se", "Se", "Se", "Cd", "Cd", "Cd", "Cd", "Cd", "Cd", "Cd", "Se", "Se", "Se", "Se", "Se", "Se", "Se", "Cd", "Cd", "Cd", "Cd", "Cd", "Cd", "Cd", "Se", "Se", "Se", "Se", "Se", "Se", "Se", "Cd", "Cd", "Cd", "Cd", "Cd", "Cd", "Cd", "Se", "Se", "Se", "Se", "Se", "Se", "Se", "Cd", "Cd", "Cd", "Cd", "Cd", "Cd", "Cd", "Se", "Se", "Se", "Se", "Se", "Se", "Se", "Cd", "Cd", "Cd", "Cd", "Cd", "Cd", "Cd", "Se", "Se", "Se", "Se", "Se", "Se", "Se", "Rh", "Rh", "Rh", "Rh", "Rh", "Si", "Si", "Si", "Rh", "Rh", "Rh", "Si", "Si", "Si", "Si", "Si", "Si", "Si", "Si", "Si", "Rh", "Rh", "Rh", "Rh", "Rh", "Rh", "Rh", "Rh", "Rh", "Si", "Si", "Si", "Rh", "Rh", "Rh", "Si", "Si", "Si", "Si", "Si", "Si", "Si", "Si", "Si", "Rh", "Rh", "Rh", "Rh", "Rh", "Rh", "Rh", "Rh", "Rh", "Si", "Si", "Si", "Rh", "Rh", "Rh", "Si", "Si", "Si", "Si", "Si", "Si", "Si", "Si", "Si", "Rh", "Rh", "Rh", "Rh", "Rh", "Rh", "Rh", "Rh", "Rh", "Si", "Si", "Si", "Rh", "Rh", "Rh", "Si", "Si", "Si", "Si", "Si", "Si", "Si", "Si", "Si"], "cartesian_positions_angstrom": [[2.402, 6.45, -17.878], [-6.774, 6.381, -17.897], [-10.651, 3.918, -17.889], [6.575, 6.003, -17.902], [-0.228, 7.635, -17.899], [-6.482, 3.52, -17.881], [-4.11, 5.184, -17.853], [0.032, 4.752, -17.849], [-2.418, 1.371, -17.867], [-2.16, 3.771, -17.026], [4.36, 5.026, -16.964], [0.015, 10.046, -16.978], [1.43, 2.518, -16.713], [3.65, 8.815, -16.717], [-2.871, 7.515, -16.723], [-0.98, 6.245, -16.01], [-0.612, 1.509, -16.013], [-4.886, 3.559, -16.007], [1.677, 4.77, -15.964], [-4.938, 6.598, -15.969], [5.48, 7.482, -15.967], [1.597, 7.846, -15.925], [-7.566, 4.987, -15.93], [-2.682, 9.777, -15.937], [3.26, 6.324, -15.228], [3.789, 3.421, -15.238], [6.036, 5.338, -15.237], [-9.75, 3.802, -15.249], [-0.56, 8.476, -15.256], [-7.027, 2.807, -15.244], [-2.691, 2.205, -15.214], [-0.534, 4.101, -15.199], [-3.25, 5.024, -15.203], [-2.764, 7.466, -13.675], [3.628, 8.91, -13.673], [1.376, 2.446, -13.674], [0.906, 6.007, -13.497], [-5.624, 5.308, -13.504], [6.941, 7.529, -13.504], [-2.164, 3.771, -13.337], [4.356, 5.025, -12.994], [0.009, 10.044, -12.967], [-6.266, 3.243, -12.024], [-0.562, 7.592, -12.017], [0.351, 0.482, -12.018], [-4.646, 7.238, -11.861], [4.782, 7.415, -11.856], [2.079, 4.196, -11.853], [-6.476, 3.658, -9.4], [-0.112, 7.55, -9.393], [0.076, 0.092, -9.398], [-4.323, 7.588, -9.291], [2.212, 3.719, -9.286], [4.289, 7.522, -9.292], [-2.173, 3.765, -8.735], [-8.589, 4.991, -8.431], [4.348, 5.022, -8.386], [-4.395, 5.034, -8.422], [-2.196, 8.886, -8.43], [-2.155, 1.208, -8.42], [0.036, 5.058, -8.42], [2.101, 8.714, -8.432], [-8.692, 5.018, -5.757], [4.346, 5.018, -5.757], [-4.346, 5.018, -5.757], [-2.173, 8.782, -5.757], [-2.173, 1.255, -5.757], [0.0, 5.018, -5.757], [2.173, 8.782, -5.757], [-6.519, 3.764, -4.877], [-4.346, 7.528, -4.877], [-2.173, 3.764, -4.877], [0.0, 7.528, -4.877], [0.0, 0.0, -4.877], [2.173, 3.764, -4.877], [4.346, 7.528, -4.877], [-6.519, 3.764, -2.212], [-4.346, 7.528, -2.212], [-2.173, 3.764, -2.212], [0.0, 7.528, -2.212], [0.0, 0.0, -2.212], [2.173, 3.764, -2.212], [4.346, 7.528, -2.212], [-8.692, 5.018, -1.332], [4.346, 5.018, -1.332], [-4.346, 5.018, -1.332], [-2.173, 8.782, -1.332], [-2.173, 1.255, -1.332], [0.0, 5.018, -1.332], [2.173, 8.782, -1.332], [-8.692, 5.018, 1.332], [4.346, 5.018, 1.332], [-4.346, 5.018, 1.332], [-2.173, 8.782, 1.332], [-2.173, 1.255, 1.332], [0.0, 5.018, 1.332], [2.173, 8.782, 1.332], [-6.519, 3.764, 2.212], [-4.346, 7.528, 2.212], [-2.173, 3.764, 2.212], [0.0, 7.528, 2.212], [0.0, 0.0, 2.212], [2.173, 3.764, 2.212], [4.346, 7.528, 2.212], [-6.519, 3.764, 4.877], [-4.346, 7.528, 4.877], [-2.173, 3.764, 4.877], [0.0, 7.528, 4.877], [0.0, 0.0, 4.877], [2.173, 3.764, 4.877], [4.346, 7.528, 4.877], [-8.692, 5.018, 5.757], [4.346, 5.018, 5.757], [-4.346, 5.018, 5.757], [-2.173, 8.782, 5.757], [-2.173, 1.255, 5.757], [0.0, 5.018, 5.757], [2.173, 8.782, 5.757], [-8.734, 5.057, 8.395], [4.32, 4.95, 8.407], [-4.261, 5.017, 8.42], [-2.246, 8.798, 8.398], [-2.195, 1.258, 8.441], [-0.055, 4.927, 8.476], [2.166, 8.72, 8.386], [-6.523, 3.751, 9.056], [-0.052, 7.528, 9.165], [4.315, 7.47, 9.269], [-2.157, 11.28, 9.293], [2.176, 3.742, 9.388], [-4.368, 7.513, 9.354], [-2.225, 3.697, 9.463], [-6.568, 3.746, 11.624], [-0.018, 7.694, 11.78], [4.111, 7.479, 11.908], [-1.823, 11.103, 11.937], [-4.351, 7.434, 12.03], [2.155, 3.66, 12.119], [-2.363, 3.651, 12.273], [-0.068, 5.091, 12.262], [-2.083, 0.816, 12.555], [-4.597, 4.971, 12.919], [4.332, 5.048, 13.017], [-2.242, 8.707, 13.043], [2.128, 8.89, 12.912], [-8.544, 4.951, 13.023], [6.695, 6.73, 14.611], [0.119, 8.304, 14.587], [-6.452, 4.089, 14.61], [0.078, 5.268, 14.667], [-2.138, 2.021, 14.644], [4.747, 5.575, 15.34], [-1.817, 4.178, 15.434], [-8.354, 2.926, 15.444], [-2.728, 8.115, 15.714], [-4.918, 1.796, 15.868], [1.623, 2.988, 15.872], [-0.835, 6.763, 16.211], [5.665, 8.014, 16.277], [-0.442, 1.964, 16.246], [1.769, 5.279, 16.319], [-7.309, 5.484, 16.226], [1.729, 8.226, 16.245], [-4.788, 4.096, 16.303], [-2.595, 10.37, 16.374], [-4.695, 7.073, 16.331], [4.044, 3.969, 16.956], [3.47, 6.742, 16.95], [-3.027, 5.533, 16.97], [-9.556, 4.243, 17.025], [-2.615, 2.765, 17.254], [6.184, 5.767, 17.276], [-0.467, 8.994, 17.252], [-6.872, 3.249, 17.276], [-0.338, 4.524, 17.302], [1.619, 3.035, 18.127], [-4.852, 1.83, 18.135], [-2.658, 8.062, 18.074], [0.969, 6.791, 18.366], [-5.561, 5.545, 18.363], [-1.237, 0.524, 18.346], [2.914, 5.485, 18.981], [-3.611, 4.226, 19.022], [-1.452, 10.489, 19.044], [-1.062, 2.864, 19.089], [1.118, 9.138, 19.068], [-5.4, 7.886, 19.016], [-7.683, 4.543, 19.082], [5.364, 7.032, 19.111], [-1.146, 5.799, 19.116], [3.325, 3.218, 19.815], [-3.177, 1.897, 19.942], [-1.002, 8.177, 19.935], [0.978, 1.51, 19.867], [3.162, 7.793, 19.831], [-3.347, 6.533, 19.821], [0.72, 4.398, 19.943], [-5.782, 3.158, 19.94], [-3.602, 9.413, 19.924], [0.954, 6.799, 20.79], [-5.564, 5.54, 20.774], [-1.229, 0.512, 20.79], [-8.464, 3.041, 20.981], [4.573, 5.54, 20.97], [-1.953, 4.291, 21.003], [2.163, 9.246, 21.764], [-4.356, 7.987, 21.751], [-0.01, 2.976, 21.786], [-1.775, 6.632, 21.766], [-8.304, 5.381, 21.756], [4.746, 7.876, 21.76], [2.46, 4.526, 21.746], [-4.06, 3.282, 21.769], [-1.884, 9.546, 21.774], [2.623, 6.935, 22.586], [-3.908, 5.693, 22.578], [0.438, 0.658, 22.583], [0.228, 5.301, 22.617], [-6.304, 4.046, 22.626], [6.733, 6.544, 22.609], [0.016, 8.192, 22.615], [-6.529, 6.915, 22.56], [-2.16, 1.916, 22.63], [-8.47, 3.047, 23.475], [4.558, 5.534, 23.461], [-1.938, 4.287, 23.481], [1.668, 3.037, 23.677], [-4.846, 1.783, 23.646], [-2.674, 8.055, 23.678], [-7.269, 5.484, 24.47], [5.772, 7.991, 24.479], [-0.734, 6.748, 24.482], [-2.518, 10.387, 24.476], [1.845, 5.36, 24.477], [-4.679, 4.113, 24.475], [1.741, 8.296, 24.473], [-4.78, 7.027, 24.468], [-0.432, 2.026, 24.48]]}}, {"contact_face": "(111)", "contact_strains_percent": [0.3, 0.3], "area_angstrom2": 114.5, "formula": "Cd56Rh57Se56Si53", "electron_barrier_eV": 0.06, "hole_barrier_eV": 1.36, "interface_energy_J_per_m2": 1.4, "rough_electron_barrier_at_the_opposite_face_eV": -0.2, "depth_of_the_deepest_atom_whose_bonding_differs_from_the_bulks_angstrom": 4.1, "k_mesh": [4, 4, 1], "largest_force_eV_per_angstrom": 0.087, "relaxation_settled": true, "thickest_mixed_layer_angstrom": 0.0, "contact_atoms": 110, "contact_atoms_over_3.6_angstrom_from_the_semiconductors": 81, "structure_from_the_learned_potential": {"lattice_angstrom": [[-10.865, -3.764, 0.0], [-2.173, -11.292, 0.0], [3.664, 3.734, 41.323]], "species": ["Rh", "Rh", "Rh", "Rh", "Rh", "Rh", "Rh", "Rh", "Rh", "Si", "Si", "Si", "Rh", "Rh", "Rh", "Si", "Si", "Si", "Si", "Si", "Si", "Si", "Si", "Si", "Rh", "Rh", "Rh", "Rh", "Rh", "Rh", "Rh", "Rh", "Rh", "Se", "Cd", "Cd", "Cd", "Cd", "Cd", "Cd", "Cd", "Se", "Se", "Se", "Se", "Se", "Se", "Cd", "Cd", "Cd", "Cd", "Cd", "Cd", "Cd", "Se", "Se", "Se", "Se", "Se", "Se", "Se", "Cd", "Cd", "Cd", "Cd", "Cd", "Cd", "Cd", "Se", "Se", "Se", "Se", "Se", "Se", "Se", "Cd", "Cd", "Cd", "Cd", "Cd", "Cd", "Cd", "Se", "Se", "Se", "Se", "Se", "Se", "Se", "Cd", "Cd", "Cd", "Cd", "Cd", "Cd", "Cd", "Se", "Se", "Se", "Se", "Se", "Se", "Se", "Cd", "Cd", "Cd", "Cd", "Cd", "Cd", "Cd", "Se", "Se", "Se", "Se", "Se", "Se", "Se", "Cd", "Cd", "Cd", "Cd", "Cd", "Cd", "Cd", "Se", "Se", "Se", "Se", "Se", "Se", "Se", "Cd", "Cd", "Cd", "Cd", "Cd", "Cd", "Cd", "Se", "Se", "Se", "Se", "Se", "Se", "Se", "Si", "Si", "Si", "Si", "Si", "Rh", "Rh", "Rh", "Rh", "Rh", "Rh", "Rh", "Rh", "Rh", "Si", "Si", "Si", "Rh", "Rh", "Rh", "Si", "Si", "Si", "Si", "Si", "Si", "Si", "Si", "Si", "Rh", "Rh", "Rh", "Rh", "Rh", "Rh", "Rh", "Rh", "Rh", "Si", "Si", "Si", "Rh", "Rh", "Rh", "Si", "Si", "Si", "Si", "Si", "Si", "Si", "Si", "Si", "Rh", "Rh", "Rh", "Rh", "Rh", "Rh", "Rh", "Rh", "Rh", "Si", "Si", "Si", "Rh", "Rh", "Rh", "Si", "Si", "Si", "Si", "Si", "Si", "Si", "Si", "Si"], "cartesian_positions_angstrom": [[-7.387, -4.608, -17.845], [-2.473, -10.088, -17.868], [-9.672, -11.613, -17.875], [-11.766, -9.618, -17.874], [-4.605, -3.81, -17.849], [-0.976, -1.609, -17.87], [-5.215, -10.883, -17.829], [-8.982, -8.845, -17.839], [-5.348, -6.604, -17.795], [-2.164, -3.755, -17.048], [-10.85, -13.802, -16.9], [-6.495, -8.77, -16.84], [-9.406, -6.262, -16.638], [-7.237, -12.543, -16.641], [-2.883, -7.522, -16.635], [-7.129, -6.123, -15.879], [-8.503, -10.646, -15.892], [-3.894, -9.566, -15.879], [-2.805, -1.06, -15.862], [-10.367, -8.32, -15.872], [-4.18, -5.665, -15.849], [-6.029, -3.289, -15.818], [-11.493, -11.104, -15.843], [-10.69, -4.405, -15.83], [-1.631, -5.291, -15.255], [-1.099, -2.534, -15.253], [-3.75, -3.446, -15.242], [-12.479, -13.46, -15.231], [-8.155, -4.085, -15.213], [-9.753, -12.554, -15.233], [-6.03, -10.384, -15.162], [-8.136, -8.392, -15.172], [-5.355, -7.559, -15.136], [-2.153, -3.76, -13.377], [-4.975, -2.289, -13.166], [-2.031, -6.964, -13.205], [-10.322, -5.806, -13.196], [-8.684, -10.157, -13.093], [-6.635, -6.172, -13.088], [-4.222, -9.984, -13.087], [-10.859, -13.784, -12.943], [-4.383, -7.447, -12.152], [-8.724, -7.59, -12.126], [-6.434, -11.288, -12.121], [-6.642, -3.852, -11.855], [-10.705, -11.33, -11.87], [-2.19, -11.126, -11.864], [-4.397, -7.521, -9.454], [-6.49, -11.248, -9.426], [-8.67, -7.566, -9.435], [-6.549, -3.819, -9.223], [-10.797, -11.285, -9.236], [-2.207, -11.228, -9.233], [-2.169, -3.764, -8.708], [-2.201, -6.338, -8.457], [-10.798, -6.255, -8.454], [-10.865, -13.794, -8.39], [-8.636, -10.018, -8.436], [-6.534, -6.328, -8.437], [-4.387, -2.455, -8.452], [-4.384, -9.985, -8.438], [-2.173, -6.273, -5.757], [-10.865, -6.273, -5.757], [-10.865, -13.801, -5.757], [-8.692, -10.037, -5.757], [-6.519, -6.273, -5.757], [-4.346, -2.509, -5.757], [-4.346, -10.037, -5.757], [-10.865, -11.292, -4.877], [-8.692, -7.528, -4.877], [-6.519, -3.764, -4.877], [-6.519, -11.292, -4.877], [-4.346, -7.528, -4.877], [-2.173, -3.764, -4.877], [0.0, 0.0, -4.877], [-10.865, -11.292, -2.212], [-8.692, -7.528, -2.212], [-6.519, -3.764, -2.212], [-6.519, -11.292, -2.212], [-4.346, -7.528, -2.212], [-2.173, -3.764, -2.212], [0.0, 0.0, -2.212], [-2.173, -6.273, -1.332], [-10.865, -6.273, -1.332], [-10.865, -13.801, -1.332], [-8.692, -10.037, -1.332], [-6.519, -6.273, -1.332], [-4.346, -2.509, -1.332], [-4.346, -10.037, -1.332], [-2.173, -6.273, 1.332], [-10.865, -6.273, 1.332], [-10.865, -13.801, 1.332], [-8.692, -10.037, 1.332], [-6.519, -6.273, 1.332], [-4.346, -2.509, 1.332], [-4.346, -10.037, 1.332], [-10.865, -11.292, 2.212], [-8.692, -7.528, 2.212], [-6.519, -3.764, 2.212], [-6.519, -11.292, 2.212], [-4.346, -7.528, 2.212], [-2.173, -3.764, 2.212], [0.0, 0.0, 2.212], [-10.865, -11.292, 4.877], [-8.692, -7.528, 4.877], [-6.519, -3.764, 4.877], [-6.519, -11.292, 4.877], [-4.346, -7.528, 4.877], [-2.173, -3.764, 4.877], [0.0, 0.0, 4.877], [-2.173, -6.273, 5.757], [-10.865, -6.273, 5.757], [-10.865, -13.801, 5.757], [-8.692, -10.037, 5.757], [-6.519, -6.273, 5.757], [-4.346, -2.509, 5.757], [-4.346, -10.037, 5.757], [-2.187, -6.249, 8.378], [-10.828, -6.173, 8.428], [-10.959, -13.873, 8.401], [-8.634, -10.042, 8.39], [-6.5, -6.289, 8.367], [-4.355, -2.521, 8.418], [-4.337, -10.073, 8.44], [-10.859, -11.306, 9.115], [-6.564, -3.803, 9.268], [-2.122, -3.758, 9.26], [-8.651, -7.525, 9.292], [-4.345, -7.494, 9.305], [-6.544, -11.328, 9.365], [-2.197, -11.254, 9.515], [-10.892, -11.305, 11.693], [-6.627, -3.931, 11.885], [-8.515, -7.569, 11.911], [-1.989, -4.004, 11.883], [-4.287, -7.303, 11.933], [-6.83, -11.425, 12.05], [-2.209, -11.07, 12.321], [-4.645, -9.887, 12.459], [-4.302, -2.793, 12.492], [-10.74, -6.245, 12.577], [-10.689, -13.686, 12.871], [-8.911, -9.973, 12.873], [-2.058, -6.402, 12.948], [-6.507, -6.29, 13.421], [-4.936, -9.932, 14.801], [-4.089, -3.144, 14.838], [-10.42, -5.853, 14.881], [-8.181, -12.08, 14.955], [-1.901, -9.395, 14.948], [-10.454, -13.031, 15.364], [-1.604, -6.992, 15.389], [-9.426, -10.183, 15.384], [-5.902, -11.996, 15.497], [-2.987, -11.425, 15.465], [-6.087, -7.903, 15.433], [-8.072, -5.812, 15.436], [-5.246, -5.16, 15.435], [-1.847, -2.916, 15.563], [-2.865, -5.078, 16.1], [-9.267, -3.828, 16.135], [-7.18, -9.939, 16.14], [-3.584, -8.834, 16.559], [-5.708, -2.518, 16.579], [-10.11, -7.49, 16.609], [-11.154, -9.574, 16.976], [-7.782, -7.42, 17.155], [-6.772, -4.613, 17.156], [-4.832, -6.847, 17.155], [-12.057, -12.314, 17.241], [-9.301, -11.853, 17.245], [-4.59, -10.904, 17.34], [-3.386, -2.361, 17.355], [-0.549, -1.834, 17.35], [-2.257, -10.832, 18.136], [-4.429, -4.582, 18.078], [-8.848, -9.614, 18.035], [-8.93, -5.357, 18.086], [-2.426, -6.667, 18.061], [-6.809, -11.655, 18.155], [-10.346, -13.87, 18.043], [-1.633, -3.919, 18.173], [-6.011, -8.886, 18.081], [-10.092, -7.557, 18.997], [-3.581, -8.789, 18.988], [-5.725, -2.534, 18.995], [-10.828, -11.313, 19.297], [-2.115, -1.277, 19.268], [-6.459, -6.288, 19.218], [-10.629, -4.853, 19.971], [-4.136, -6.132, 19.932], [-8.481, -11.141, 19.957], [-7.493, -8.384, 19.932], [-11.838, -13.415, 19.957], [-3.126, -3.415, 20.009], [-1.254, -5.61, 19.962], [-5.635, -10.622, 20.0], [-7.759, -4.357, 19.934], [-0.82, -3.334, 20.842], [-5.198, -8.369, 20.765], [-9.508, -13.408, 20.762], [-9.631, -9.151, 20.763], [-3.173, -10.397, 20.801], [-5.298, -4.152, 20.782], [-8.901, -6.376, 20.765], [-2.419, -7.603, 20.788], [-6.727, -12.66, 20.811], [-10.822, -11.312, 21.705], [-2.119, -1.284, 21.72], [-6.465, -6.293, 21.671], [-9.368, -3.778, 21.874], [-2.833, -5.035, 22.008], [-7.191, -10.069, 21.981], [-11.371, -8.612, 22.724], [-4.855, -9.876, 22.705], [-7.026, -3.619, 22.682], [-8.197, -12.173, 22.708], [-10.388, -5.896, 22.696], [-3.85, -7.146, 22.717], [-1.996, -9.372, 22.69], [-4.175, -3.113, 22.721], [-8.506, -8.134, 22.699]]}, "structure_relaxed_in_r2scan": {"lattice_angstrom": [[-10.865, -3.764, 0.0], [-2.173, -11.292, 0.0], [3.657, 3.752, 41.352]], "species": ["Rh", "Rh", "Rh", "Rh", "Rh", "Rh", "Rh", "Rh", "Rh", "Si", "Si", "Si", "Rh", "Rh", "Rh", "Si", "Si", "Si", "Si", "Si", "Si", "Si", "Si", "Si", "Rh", "Rh", "Rh", "Rh", "Rh", "Rh", "Rh", "Rh", "Rh", "Se", "Cd", "Cd", "Cd", "Cd", "Cd", "Cd", "Cd", "Se", "Se", "Se", "Se", "Se", "Se", "Cd", "Cd", "Cd", "Cd", "Cd", "Cd", "Cd", "Se", "Se", "Se", "Se", "Se", "Se", "Se", "Cd", "Cd", "Cd", "Cd", "Cd", "Cd", "Cd", "Se", "Se", "Se", "Se", "Se", "Se", "Se", "Cd", "Cd", "Cd", "Cd", "Cd", "Cd", "Cd", "Se", "Se", "Se", "Se", "Se", "Se", "Se", "Cd", "Cd", "Cd", "Cd", "Cd", "Cd", "Cd", "Se", "Se", "Se", "Se", "Se", "Se", "Se", "Cd", "Cd", "Cd", "Cd", "Cd", "Cd", "Cd", "Se", "Se", "Se", "Se", "Se", "Se", "Se", "Cd", "Cd", "Cd", "Cd", "Cd", "Cd", "Cd", "Se", "Se", "Se", "Se", "Se", "Se", "Se", "Cd", "Cd", "Cd", "Cd", "Cd", "Cd", "Cd", "Se", "Se", "Se", "Se", "Se", "Se", "Se", "Si", "Si", "Si", "Si", "Si", "Rh", "Rh", "Rh", "Rh", "Rh", "Rh", "Rh", "Rh", "Rh", "Si", "Si", "Si", "Rh", "Rh", "Rh", "Si", "Si", "Si", "Si", "Si", "Si", "Si", "Si", "Si", "Rh", "Rh", "Rh", "Rh", "Rh", "Rh", "Rh", "Rh", "Rh", "Si", "Si", "Si", "Rh", "Rh", "Rh", "Si", "Si", "Si", "Si", "Si", "Si", "Si", "Si", "Si", "Rh", "Rh", "Rh", "Rh", "Rh", "Rh", "Rh", "Rh", "Rh", "Si", "Si", "Si", "Rh", "Rh", "Rh", "Si", "Si", "Si", "Si", "Si", "Si", "Si", "Si", "Si"], "cartesian_positions_angstrom": [[-7.393, -4.588, -17.881], [-2.443, -10.117, -17.89], [-9.707, -11.642, -17.899], [-11.749, -9.576, -17.904], [-4.585, -3.855, -17.885], [-1.045, -1.617, -17.897], [-5.221, -10.831, -17.91], [-8.938, -8.874, -17.908], [-5.388, -6.638, -17.88], [-2.167, -3.759, -17.117], [-10.866, -13.802, -16.969], [-6.514, -8.78, -16.992], [-9.441, -6.264, -16.743], [-7.231, -12.568, -16.744], [-2.874, -7.506, -16.738], [-7.159, -6.152, -15.94], [-8.473, -10.649, -15.955], [-3.919, -9.542, -15.948], [-2.796, -1.049, -15.964], [-10.368, -8.338, -15.967], [-4.201, -5.66, -15.95], [-6.067, -3.294, -15.9], [-11.483, -11.128, -15.92], [-10.681, -4.377, -15.911], [-1.61, -5.295, -15.301], [-1.112, -2.511, -15.296], [-3.774, -3.469, -15.292], [-12.493, -13.438, -15.273], [-8.187, -4.098, -15.271], [-9.746, -12.562, -15.282], [-6.058, -10.365, -15.268], [-8.116, -8.387, -15.262], [-5.371, -7.592, -15.255], [-2.158, -3.761, -13.374], [-4.916, -2.346, -13.136], [-2.017, -6.895, -13.174], [-10.364, -5.807, -13.193], [-8.578, -10.098, -13.132], [-6.601, -6.292, -13.132], [-4.348, -9.922, -13.13], [-10.858, -13.793, -13.004], [-4.332, -7.436, -12.051], [-8.75, -7.554, -12.063], [-6.443, -11.339, -12.033], [-6.642, -3.907, -11.898], [-10.653, -11.312, -11.92], [-2.246, -11.092, -11.918], [-4.375, -7.508, -9.399], [-6.488, -11.266, -9.384], [-8.686, -7.56, -9.41], [-6.57, -3.834, -9.278], [-10.771, -11.3, -9.298], [-2.208, -11.207, -9.298], [-2.166, -3.762, -8.713], [-2.153, -6.332, -8.442], [-10.814, -6.228, -8.443], [-10.866, -13.797, -8.393], [-8.637, -10.023, -8.413], [-6.539, -6.326, -8.413], [-4.398, -2.491, -8.438], [-4.375, -9.988, -8.412], [-2.173, -6.273, -5.757], [-10.865, -6.273, -5.757], [-10.865, -13.801, -5.757], [-8.692, -10.037, -5.757], [-6.519, -6.273, -5.757], [-4.346, -2.509, -5.757], [-4.346, -10.037, -5.757], [-10.865, -11.292, -4.877], [-8.692, -7.528, -4.877], [-6.519, -3.764, -4.877], [-6.519, -11.292, -4.877], [-4.346, -7.528, -4.877], [-2.173, -3.764, -4.877], [0.0, 0.0, -4.877], [-10.865, -11.292, -2.212], [-8.692, -7.528, -2.212], [-6.519, -3.764, -2.212], [-6.519, -11.292, -2.212], [-4.346, -7.528, -2.212], [-2.173, -3.764, -2.212], [0.0, 0.0, -2.212], [-2.173, -6.273, -1.332], [-10.865, -6.273, -1.332], [-10.865, -13.801, -1.332], [-8.692, -10.037, -1.332], [-6.519, -6.273, -1.332], [-4.346, -2.509, -1.332], [-4.346, -10.037, -1.332], [-2.173, -6.273, 1.332], [-10.865, -6.273, 1.332], [-10.865, -13.801, 1.332], [-8.692, -10.037, 1.332], [-6.519, -6.273, 1.332], [-4.346, -2.509, 1.332], [-4.346, -10.037, 1.332], [-10.865, -11.292, 2.212], [-8.692, -7.528, 2.212], [-6.519, -3.764, 2.212], [-6.519, -11.292, 2.212], [-4.346, -7.528, 2.212], [-2.173, -3.764, 2.212], [0.0, 0.0, 2.212], [-10.865, -11.292, 4.877], [-8.692, -7.528, 4.877], [-6.519, -3.764, 4.877], [-6.519, -11.292, 4.877], [-4.346, -7.528, 4.877], [-2.173, -3.764, 4.877], [0.0, 0.0, 4.877], [-2.173, -6.273, 5.757], [-10.865, -6.273, 5.757], [-10.865, -13.801, 5.757], [-8.692, -10.037, 5.757], [-6.519, -6.273, 5.757], [-4.346, -2.509, 5.757], [-4.346, -10.037, 5.757], [-2.164, -6.253, 8.394], [-10.813, -6.141, 8.444], [-10.976, -13.88, 8.418], [-8.59, -10.081, 8.413], [-6.471, -6.294, 8.376], [-4.336, -2.486, 8.442], [-4.356, -10.104, 8.482], [-10.839, -11.314, 9.126], [-6.548, -3.798, 9.215], [-2.101, -3.752, 9.226], [-8.639, -7.533, 9.234], [-4.322, -7.502, 9.304], [-6.536, -11.342, 9.477], [-2.2, -11.249, 9.542], [-10.829, -11.348, 11.722], [-6.614, -3.996, 11.843], [-8.459, -7.544, 11.861], [-1.887, -3.999, 11.866], [-4.274, -7.222, 11.955], [-6.815, -11.509, 12.32], [-2.264, -11.032, 12.527], [-4.701, -9.812, 12.416], [-4.255, -2.919, 12.44], [-10.683, -6.212, 12.502], [-10.62, -13.732, 12.864], [-8.917, -9.905, 12.878], [-1.993, -6.389, 12.933], [-6.518, -6.307, 13.43], [-4.964, -9.916, 14.763], [-4.096, -3.173, 14.804], [-10.453, -5.873, 14.841], [-8.212, -12.092, 14.879], [-1.924, -9.383, 14.922], [-10.476, -13.072, 15.378], [-1.662, -6.984, 15.416], [-9.411, -10.161, 15.38], [-5.946, -11.971, 15.422], [-2.977, -11.417, 15.428], [-6.099, -7.906, 15.442], [-8.104, -5.821, 15.428], [-5.302, -5.144, 15.436], [-1.862, -2.957, 15.54], [-2.904, -5.066, 16.12], [-9.305, -3.837, 16.142], [-7.188, -9.962, 16.156], [-3.614, -8.843, 16.535], [-5.718, -2.509, 16.541], [-10.125, -7.521, 16.585], [-11.152, -9.608, 17.025], [-7.799, -7.425, 17.155], [-6.811, -4.596, 17.154], [-4.838, -6.839, 17.147], [-12.067, -12.34, 17.235], [-9.302, -11.845, 17.222], [-4.588, -10.95, 17.277], [-3.388, -2.335, 17.284], [-0.581, -1.837, 17.305], [-2.237, -10.782, 18.114], [-4.463, -4.545, 18.063], [-8.83, -9.575, 18.033], [-8.994, -5.398, 18.075], [-2.466, -6.668, 18.045], [-6.85, -11.645, 18.115], [-10.308, -13.919, 18.044], [-1.643, -3.935, 18.156], [-5.981, -8.899, 18.087], [-10.118, -7.544, 18.971], [-3.58, -8.803, 18.967], [-5.744, -2.512, 18.972], [-10.84, -11.299, 19.186], [-2.131, -1.261, 19.172], [-6.484, -6.282, 19.125], [-10.648, -4.847, 19.938], [-4.147, -6.121, 19.899], [-8.496, -11.13, 19.938], [-7.509, -8.391, 19.912], [-11.851, -13.395, 19.929], [-3.153, -3.391, 19.963], [-1.268, -5.598, 19.934], [-5.648, -10.611, 19.961], [-7.782, -4.336, 19.901], [-0.82, -3.258, 20.813], [-5.2, -8.297, 20.765], [-9.513, -13.315, 20.777], [-9.711, -9.158, 20.767], [-3.242, -10.421, 20.803], [-5.382, -4.16, 20.762], [-8.864, -6.401, 20.766], [-2.38, -7.645, 20.764], [-6.7, -12.684, 20.797], [-10.823, -11.296, 21.651], [-2.138, -1.268, 21.669], [-6.479, -6.285, 21.634], [-9.376, -3.761, 21.788], [-2.851, -5.029, 21.868], [-7.21, -10.058, 21.902], [-11.39, -8.622, 22.66], [-4.881, -9.888, 22.668], [-7.049, -3.609, 22.648], [-8.23, -12.149, 22.668], [-10.397, -5.862, 22.655], [-3.879, -7.123, 22.654], [-2.001, -9.363, 22.65], [-4.17, -3.1, 22.657], [-8.5, -8.113, 22.659]]}}], "notes_on_the_results": {"notes": ["at electron barriers under 0.16 eV the Fermi level is inside r²SCAN's own conduction band, whose electrons may hold the barrier up", "the search could add or remove atoms at the chemical potentials given, as if from a reservoir, and the interface energy includes what that gained; had the two crystals been their only source, with pure elements left over, the same cells would give 1.67 J/m², or less if those elements reacted in turn", "the calculated gap is 0.2 to 0.4 eV narrower than the measured one"]}, "run_times": ["structure search with the learned potential PET-MAD, 2 runs (222 to 238 atoms): 1,135 to 1,179 s each on 16 vCPUs (Intel Xeon).", "r²SCAN relaxation in our DFT code, 2 runs (222 to 238 atoms): 493 to 501 s each on 60 vCPUs (AMD EPYC, Intel Xeon).", "r²SCAN single point in our DFT code (238 atoms): 8,910 s on 60 vCPUs (Intel Xeon).", "r²SCAN single point in our DFT code (222 atoms): 574 s on 60 vCPUs (Intel Xeon)."]}